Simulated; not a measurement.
{"formula": "Rb3Ho2TmO6", "space_group": "C2/m", "property": "Bader charges", "method": {"name": "r²SCAN, with Bader's analysis of the density", "program": "our DFT code", "known_error": "In our tests on ten compounds of lanthanides with 4f in the core, our DFT code's charge on the lanthanide was 0.03 to 0.08 e higher than VASP's, and no other element's differed by more."}, "notes": ["A Bader charge is not an oxidation state: in a salt it's usually smaller, and in an alloy it also counts how the atoms share the space.", "Our own script averages the atoms' charges, and gives any maximum of the density on a bond between two like atoms of a non-metal or metalloid to those atoms.", "The remaining notes are on the crystal's structure and ground state.", "Ho and Tm are calculated as trivalent, with their 4f electrons held in the core, so those moments and levels are left out. Their PAW files are pslibrary's, regenerated with an added f projector that was set by agreement with VASP.", "Tm's empty 4f level may really lie below the conduction band, and narrow the gap.", "The gap in r²SCAN is usually too narrow, unless a real 4f level lies inside it."], "values": {"mean_charges_e": {"Rb": 0.81, "Ho": 2.12, "Tm": 2.14, "O": -1.47}, "mean_basin_volumes_Å3": {"Rb": 22.5, "Ho": 13.4, "Tm": 12.7, "O": 15.5}}, "structure": {"cell": {"a": 5.961, "b": 10.324, "c": 6.792, "beta": 107.01}, "sites": [["Rb", "2a", 0, 0, 0], ["Rb", "4g", 0, 0.3335, 0], ["Ho", "4h", 0, 0.1667, 0.5], ["Tm", "2d", 0, 0.5, 0.5], ["O", "4i", 0.2277, 0, 0.6743], ["O", "8j", 0.2233, 0.3348, 0.6743]], "relaxed_in": "r²SCAN", "starting_structure": "a calculated one from the Alexandria database"}, "ground_state": {"method": "r²SCAN", "program": "our DFT code", "energy_above_hull_meV_per_atom": 2, "magnetic_order_without_4f_moments": "none"}, "run_times": {"this_property": ["Our DFT code, r²SCAN single point with Bader charges (12 atoms, 192 k-points): 33 s on 4 vCPUs (Intel Xeon)."]}}